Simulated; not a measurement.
{"formula": "MgSiO3", "space_group": "C2/c", "property": "point defect", "of": {"defect": "Si on Mg's site", "site": ["Mg", "4e", 0, 0.0958, 0.25]}, "method": {"name": "HSE06 supercell at one k-point, with the atoms held where r²SCAN left them after a search in PBEsol, and corrected for its size", "program": "VASP 6.6.1, with our DFT code for the band gap and the permittivities, and pydefect 0.10.1 for the correction", "known_error": "This sort of defect wasn't checked systematically, but donors' levels deeper than 0.1 eV were 0.3 eV from measured ones on average, and anion vacancies' 0.5 eV."}, "notes": ["Charges from +2 to 0 were calculated, in a supercell of 80 atoms whose images lie 9.6 Å apart. There, at one mean-value k-point, away from Γ, VASP relaxed twelve defect structures with PBEsol, and then, with r²SCAN, the best at each charge that the defect held. A relaxation stops, often at its first step in the second functional, once it is predicted to gain under 4 meV more in the first or 8 meV in the second, and that gain is counted. One that runs out of steps may have up to 50 meV left. The size correction (after Kumagai and Oba) uses a static permittivity of 6.1 to 8.3 by axis. Of two sites it is on the one that is lowest at a charge of +2, by 1.08 eV in PBEsol. Its other charges were started only there, and on another site its levels may differ.", "Only the nearest neighbours are listed, so longer bonds may be left out.", "The remaining notes are on the crystal's structure and ground state.", "A real form can lie above another if it is made at high pressure or temperature. DFT can also misrank two forms, as r²SCAN puts rutile above anatase, and hcp Co above bcc.", "The gap in r²SCAN is typically 20 to 30% too narrow, by our tests."], "caution": "Some of these results are doubtful; see the notes after them.", "values": {"host_band_gap_eV": 6.64, "stable_charges": [2, 0], "further_charges_may_be_stable": true, "transition_levels": [{"charges": "+2/0", "above_valence_band_eV": 4.75, "below_conduction_band_eV": 1.89}]}, "structure": {"cell": {"a": 9.39, "b": 8.818, "c": 4.993, "beta": 102.45}, "sites": [["Mg", "4e", 0, 0.0958, 0.25], ["Mg", "4e", 0, 0.7286, 0.25], ["Si", "8f", 0.2017, 0.4095, 0.2853], ["O", "8f", 0.1211, 0.2656, 0.1322], ["O", "8f", 0.1218, 0.0916, 0.6408], ["O", "8f", 0.1469, 0.4419, 0.5785]], "relaxed_in": "r²SCAN", "starting_structure": "a calculated one from the Materials Project"}, "ground_state": {"method": "r²SCAN", "program": "our DFT code", "energy_above_hull_meV_per_atom": 9, "magnetic_order": "none"}, "notes_on_the_results": {"notes": ["VASP then ran HSE06 on three of the defect's structures and on the perfect cell, with the atoms held. Those are the states that were stable in r²SCAN or might become so, and the hybrid hasn't tested any other charge. The valence-band top is the perfect cell's highest level, moved by r²SCAN's step from its k-point to the true top, and the gap of 6.6 eV is HSE06's by our DFT code.", "As the Fermi level rises through the gap, the defect's charge goes from +2 to 0. (+2/0) lies 4.75 eV above the valence-band top and 1.89 eV below the conduction-band bottom. It takes more than one electron at once (negative U), and there the charge +1 lies 0.18 eV higher. No negative state was found to be stable in the gap.", "Counting from the valence-band top, the study from r²SCAN's energies, in the same gap, has (+2/0) at 4.80 eV.", "At a charge of +2, it has 6 O at 1.82 to 1.91 Å, where Mg had 6 O at 2.04 to 2.15 Å. At a charge of 0, it has 3 O at 1.82 to 1.95 Å, where Mg had 6 O at 2.04 to 2.15 Å (of which 3 O are now 2.38 to 2.73 Å away), and lies 0.3 Å off the site.", "No run was made at a negative charge, since the search stops where PBEsol shows no level of the defect's own for more electrons, so such a state isn't ruled out.", "HSE06 often makes so wide a gap too narrow, by a few tenths of an eV or, in the widest, by over 2 eV, so levels may lie further from one edge or both than is given, and one just inside the true gap may be missed.", "The remaining notes are on the crystal's structure and ground state.", "The crystal lies 9 meV per atom above another structure of this formula, a measured one (COD 1548551) in space group P2_1/c."]}, "run_times": {"this_property": ["Our DFT code, r²SCAN single point (20 atoms, 48 k-points): 9 s on 4 vCPUs (AMD EPYC).", "Our DFT code, HSE06 single point with band energies (20 atoms, 36 k-points, bands at 1 k-point): 38 s on 16 vCPUs (AMD EPYC).", "Our DFT code, r²SCAN single point with band energies (20 atoms, 90 k-points, bands at 4 k-points): 12 s on 4 vCPUs (AMD EPYC).", "Our DFT code, r²SCAN DFPT Γ-point phonons, permittivity and Born charges with their ground state (20 atoms, 48 k-points, further k-points of its own for the field's response): 43 s on 16 vCPUs (AMD EPYC).", "pydefect, finite-size charge corrections, 11 runs: 2 to 4 s each on 4 vCPUs (AMD EPYC), summing to 32 s.", "Its runs, timed or not, include those on the perfect crystal, and the semilocal search for the defect's structures."]}}